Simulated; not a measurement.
{"formula": "Zr2AgAl2", "space_group": "P4/mbm", "property": "Bader charges", "method": {"name": "r²SCAN, with Bader's analysis of the density", "program": "our DFT code", "known_error": "In our tests on over 100 crystals, our DFT code's and VASP's mean charges of an element differed by 0.01 e in the median, and by about 0.3 e at most, in perchlorates, where our DFT code's match a calculation with all the electrons."}, "notes": ["A Bader charge is not an oxidation state: in a salt it's usually smaller, and in an alloy it also counts how the atoms share the space.", "Our own script averages the atoms' charges, and gives any maximum of the density on a bond between two like atoms of a non-metal or metalloid to those atoms.", "Electrons between the atoms, as in an electride, count as an atom's unless the density has a maximum there."], "structure": {"cell": {"a": 6.659, "c": 4.305}, "sites": [["Zr", "4g", 0.1639, 0.6639, 0], ["Ag", "2b", 0, 0, 0.5], ["Al", "4h", 0.3629, 0.8629, 0.5]], "relaxed_in": "r²SCAN", "starting_structure": "a calculated one from the Alexandria database"}, "values": {"mean_charges_e": {"Zr": 1.2, "Ag": -1.92, "Al": -0.24}, "mean_basin_volumes_Å3": {"Zr": 17.1, "Ag": 27.5, "Al": 16.8}}, "ground_state": {"method": "r²SCAN", "program": "our DFT code", "energy_above_hull_meV_per_atom": 43, "magnetic_order": "none"}, "run_times": {"this_property": ["Our DFT code, r²SCAN single point with Bader charges (10 atoms, 448 k-points): 24 s on 4 vCPUs (AMD EPYC)."]}}